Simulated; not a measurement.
{"formula": "C12H16N6O6", "space_group": "P2_1/c", "property": "Bader charges", "method": {"name": "r²SCAN+rVV10, with Bader's analysis of the density", "program": "our DFT code", "known_error": "In our tests on over 100 crystals, our DFT code's and VASP's mean charges of an element differed by 0.01 e in the median, and by about 0.3 e at most, in perchlorates, where our DFT code's match a calculation with all the electrons."}, "notes": ["Sites are numbered by element in the order of the structure's list, and are given only where an element's atoms differ by 0.05 e or more.", "A Bader charge is not an oxidation state: in a salt it's usually smaller, and in an alloy it also counts how the atoms share the space.", "Our own script averages the atoms' charges, and gives any maximum of the density on a bond between two like atoms of a non-metal or metalloid to those atoms.", "The remaining notes are on the crystal's structure and ground state.", "In a crystal of molecules, the gap in r²SCAN+rVV10 was typically 35 to 45% narrower than by G₀W₀ in our tests."], "values": {"mean_charges_e": {"C": 0.62, "H": 0.08, "O": -0.72, "N": -0.74}, "charges_of_unlike_sites_e": {"C1": 0.43, "C2": 0.53, "C3": 0.51, "C4": 0.34, "C5": 0.5, "C6": 1.43, "H1": 0.13, "H2": 0.14, "H3": 0.03, "H4": 0.11, "H5": 0.04, "H6": 0.03, "H7": 0.07, "H8": 0.07, "O1": -1.14, "O2": -0.51, "O3": -0.49, "N1": -1.3, "N2": -1.21, "N3": 0.29}, "mean_basin_volumes_Å3": {"C": 7.9, "H": 6.0, "O": 15.5, "N": 11.0}}, "structure": {"cell": {"a": 6.958, "b": 15.284, "c": 6.669, "beta": 99.25}, "sites": [["C", "4e", 0.0531, 0.1784, 0.4112], ["C", "4e", 0.0699, 0.2313, 0.9093], ["C", "4e", 0.1056, 0.0012, 0.9852], ["C", "4e", 0.2768, 0.0533, 0.5104], ["C", "4e", 0.2973, 0.0232, 0.7287], ["C", "4e", 0.3486, 0.2183, 0.5287], ["H", "4e", 0.0421, 0.6844, 0.6456], ["H", "4e", 0.0686, 0.6354, 0.1349], ["H", "4e", 0.1747, 0.5628, 0.5213], ["H", "4e", 0.156, 0.0185, 0.4205], ["H", "4e", 0.1867, 0.0507, 0.0836], ["H", "4e", 0.3582, 0.5434, 0.2409], ["H", "4e", 0.3926, 0.0663, 0.8318], ["H", "4e", 0.4078, 0.0411, 0.4467], ["O", "4e", 0.1071, 0.0231, 0.7793], ["O", "4e", 0.3707, 0.6424, 0.8666], ["O", "4e", 0.3669, 0.7155, 0.3407], ["N", "4e", 0.2317, 0.1464, 0.4863], ["N", "4e", 0.2546, 0.2073, -0.0167], ["N", "4e", 0.451, 0.7148, 0.8883]], "relaxed_in": "r²SCAN+rVV10", "starting_structure": "a measured one from the Crystallography Open Database"}, "ground_state": {"method": "r²SCAN+rVV10", "program": "our DFT code", "energy_above_hull_meV_per_atom": 414, "magnetic_order": "none"}, "notes_on_the_results": {"notes": ["The remaining notes are on the crystal's structure and ground state.", "Its volume ends 5% smaller than in the measured structure from which it began. The calculation leaves out thermal and zero-point expansion.", "Another structure of this formula, in space group P-1, made of separate C₄H₅ON₃ and C₄H₆O₄ groups, lies 281 meV per atom below the crystal."]}, "run_times": {"this_property": ["Our DFT code, r²SCAN+rVV10 single point with Bader charges (80 atoms, 60 k-points): 43 s on 16 vCPUs (AMD EPYC)."]}}